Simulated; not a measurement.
{"material": "amorphous Zn₄₆Ga₃₂Sn₂₂ oxide", "family": "amorphous oxide semiconductors", "design": {"base": "Zn", "second": "Sn", "second_percent": 22, "third": "Ga", "third_percent": 32, "fourth": null, "fourth_percent": 0}, "nominal_atomic_percent": {"Ga": 13.45, "O": 57.98, "Sn": 9.24, "Zn": 19.33}, "method": "One cell of this glass, which learned potentials quenched from the melt and DFT then relaxed. One cell's values scatter about the glass's. Springs kept the hot anions from pairing. So fast a quench leaves more disorder than a real glass has, and the composition may really crystallise or unmix. VASP then calculated the cells in r²SCAN+rVV10 at one k-point, without spin. A cell counts as relaxed if no force is over 0.15 eV/Å. A learned potential proposes how the ions follow a strain or a field, and directions in which it slides are pinned. That can leave one cell's modulus a fifth too high. The moduli are Voigt's averages, an upper bound. Neighbours are counted within 1.32 times the cation's usual distance to its three nearest anions, and their means are over the cations. The mean bond length averages each kind of bond's median. The formation energy is from the elements' crystals and molecules, whose runs had their own cutoff and k-meshes, with no correction. The electrons' responses are plain r²SCAN's. ε∞ is from our DFT code, by perturbation theory on a 3×3×3 mesh, with the cells as VASP had relaxed them. The ions' part of κ is VASP's, with Born charges from a finite field at one k-point. The spectrum is VASP's, of independent electrons on a 3×3×3 mesh, with the empty bands raised by HSE06's shift. Tauc's line is fitted where α is 30,000 to 200,000 per cm, and no gap is given where it ends well below the cells' lowest transitions. The index is at 633 nm, from our DFT code's ε∞, with that spectrum's dispersion.", "check_against_measurements": {"summary": "Against measurements on dense films and bulk glasses of oxides and oxynitrides, this method's mean error, and its root-mean-square error in a change, were: density 1% low and 5% (45 cases); Young's modulus 18% low and 21% (29 cases); index 1% high and 3% (34 cases); dielectric constant κ 3% low and 37% (76 cases); Tauc gap 13% low and 23% (31 cases, and 1 with no value). Over amorphous materials of all sorts, they were 1% high and 2% for 50 bond lengths, and 1% high and 13% for 53 coordination numbers. No formation energy or thermal conductivity was compared. Those cases had ε∞ from VASP's finite field at one k-point, so the index and κ with our DFT code's ε∞ haven't been compared with measurements.", "properties": {"density": {"bar": "met", "least_change_taken_as_resolved": "12%"}, "Young's modulus": {"bar": "missed, with an error in a change of 21% (23% among films), against a bar of 11% and 64% for predicting no change", "least_change_taken_as_resolved": "26%"}, "refractive index": {"bar": "missed, with an error in a change of 4.1% among films, against a bar of 3.5% and 19% for predicting no change", "least_change_taken_as_resolved": "7%"}, "dielectric constant κ": {"bar": "missed, with an error in a change of 37% (45% among films), against a bar of 15% and 90% for predicting no change", "least_change_taken_as_resolved": "57%"}, "mean bond length": {"bar": "missed, with an error in a change of 2.7% among films, against a bar of 2% and 22% for predicting no change", "least_change_taken_as_resolved": "4%"}, "mean coordination number": {"bar": "missed, with an error in a change of 13% (15% among films), against a bar of 10% and 69% for predicting no change", "least_change_taken_as_resolved": "17%"}}}, "atoms_in_the_cell": {"Ga": 14, "O": 58, "Sn": 9, "Zn": 19}, "density_g_per_cm3": 5.785, "youngs_modulus_gpa": 109.659, "mean_coordination": 4.667, "mean_bond_length_angstrom": 1.99, "formation_energy_ev_per_atom": -1.781, "static_dielectric_constant": 13.059, "refractive_index": 2.04, "bulk_modulus_gpa": 93.206, "shear_modulus_gpa": 42.05, "electronic_dielectric_constant": 3.989, "hse06_gap_between_levels_at_gamma_ev": 2.694, "failures": [], "structure_from_the_learned_potential": {"cubic_cell_side_angstrom": 10.691, "positions_angstrom": {"Ga": [[6.957, 0.656, 6.38], [1.22, 10.026, 8.171], [1.426, 10.609, 0.686], [2.636, 2.342, 2.703], [4.977, 2.805, 4.796], [4.819, 0.149, 3.794], [7.027, 3.358, 9.862], [7.919, 9.283, 3.944], [5.867, 0.796, 8.985], [4.092, 9.824, 6.746], [5.37, 5.941, 0.449], [7.693, 3.843, 6.696], [7.829, 7.097, 1.766], [3.173, 4.99, 6.047]], "O": [[9.761, 2.845, 3.318], [8.308, 0.279, 3.252], [2.024, 3.926, 8.64], [6.666, 1.649, 10.466], [1.395, 8.457, 7.12], [5.279, 0.447, 7.179], [8.477, 4.233, 10.547], [1.994, 3.908, 3.486], [10.216, 10.277, 7.269], [3.455, 1.461, 4.149], [10.371, 5.479, 8.841], [1.484, 8.149, 4.285], [9.422, 4.524, 6.06], [7.633, 0.198, 8.172], [6.99, 6.876, 0.09], [1.363, 5.19, 6.107], [2.895, 9.617, 1.106], [4.074, 6.08, 4.835], [1.789, 6.794, 1.736], [4.699, 6.162, 2.156], [6.368, 4.067, 5.293], [6.654, 2.976, 8.057], [7.65, 9.715, 5.734], [3.743, 3.205, 6.146], [9.902, 2.512, 8.258], [9.597, 7.185, 1.265], [5.506, 4.196, 10.65], [2.538, 0.152, 7.138], [5.173, 10.025, 9.846], [0.718, 2.652, 5.948], [4.254, 9.506, 4.879], [5.639, 0.213, 2.217], [4.216, 7.986, 7.025], [0.099, 9.562, 1.805], [6.853, 6.726, 5.121], [0.094, 0.213, 4.731], [1.321, 1.212, 2.137], [4.382, 7.134, 10.144], [6.686, 8.142, 8.022], [4.733, 3.774, 3.241], [7.389, 5.486, 7.724], [7.168, 2.678, 2.307], [1.331, 1.372, 10.104], [9.386, 1.074, 0.897], [6.009, 1.26, 4.775], [9.554, 7.72, 6.574], [8.19, 2.048, 5.954], [4.263, 2.061, 9.062], [3.709, 1.993, 1.19], [1.775, 7.054, 9.487], [9.189, 8.042, 9.214], [6.999, 8.396, 2.689], [9.543, 8.36, 4.064], [7.511, 5.482, 2.632], [10.264, 5.843, 3.781], [2.248, 4.247, 0.658], [4.369, 5.433, 7.516], [0.808, 9.597, 9.875]], "Sn": [[0.181, 9.043, 5.555], [5.94, 6.683, 6.912], [2.771, 2.73, 10.148], [0.303, 4.043, 7.559], [0.263, 7.548, 2.746], [10.214, 0.726, 2.802], [0.226, 4.091, 4.481], [5.825, 5.488, 3.76], [8.419, 9.103, 7.652]], "Zn": [[5.425, 2.897, 1.532], [5.959, 8.339, 9.832], [10.025, 1.848, 10.008], [4.748, 3.494, 7.905], [3.326, 6.979, 8.438], [8.926, 6.422, 5.208], [9.945, 1.372, 6.5], [3.317, 7.843, 4.675], [4.454, 10.619, 0.799], [8.466, 5.989, 9.413], [2.403, 1.654, 5.903], [2.873, 5.271, 2.274], [0.201, 7.288, 8.216], [8.507, 3.951, 1.797], [7.434, 0.878, 1.434], [9.965, 8.77, 0.109], [2.707, 7.878, 0.367], [1.249, 5.347, 10.162], [7.825, 2.165, 4.026]]}}, "structure_relaxed_by_dft": {"cubic_cell_side_angstrom": 10.656, "positions_angstrom": {"Ga": [[6.94, 0.666, 6.359], [1.21, 10.006, 8.159], [1.423, 10.581, 0.698], [2.638, 2.373, 2.679], [4.943, 2.782, 4.768], [4.803, 0.137, 3.758], [7.029, 3.34, 9.827], [7.874, 9.243, 3.934], [5.835, 0.799, 8.951], [4.071, 9.798, 6.721], [5.343, 5.914, 0.423], [7.678, 3.831, 6.671], [7.805, 7.057, 1.75], [3.153, 4.96, 6.024]], "O": [[9.734, 2.844, 3.298], [8.287, 0.281, 3.264], [2.031, 3.931, 8.614], [6.64, 1.636, 10.442], [1.403, 8.426, 7.103], [5.256, 0.461, 7.142], [8.485, 4.2, 10.526], [1.989, 3.92, 3.505], [10.177, 10.25, 7.254], [3.441, 1.453, 4.121], [10.333, 5.462, 8.832], [1.487, 8.113, 4.278], [9.392, 4.523, 6.039], [7.607, 0.209, 8.161], [6.975, 6.839, 0.067], [1.346, 5.198, 6.105], [2.889, 9.586, 1.141], [4.053, 6.032, 4.795], [1.773, 6.751, 1.71], [4.704, 6.159, 2.141], [6.345, 4.049, 5.259], [6.642, 2.95, 8.024], [7.619, 9.677, 5.728], [3.724, 3.179, 6.133], [9.85, 2.519, 8.228], [9.574, 7.148, 1.253], [5.476, 4.17, 10.577], [2.522, 0.165, 7.119], [5.116, 9.982, 9.786], [0.719, 2.655, 5.934], [4.245, 9.473, 4.859], [5.639, 0.198, 2.185], [4.182, 7.946, 6.961], [0.104, 9.525, 1.831], [6.823, 6.719, 5.093], [0.127, 0.217, 4.727], [1.307, 1.242, 2.124], [4.357, 7.112, 10.09], [6.648, 8.129, 7.989], [4.705, 3.75, 3.199], [7.361, 5.466, 7.706], [7.154, 2.675, 2.288], [1.319, 1.366, 10.049], [9.36, 1.027, 0.888], [5.998, 1.25, 4.742], [9.52, 7.696, 6.564], [8.175, 2.05, 5.927], [4.246, 2.045, 9.025], [3.699, 1.966, 1.166], [1.76, 7.036, 9.463], [9.143, 8.031, 9.2], [6.961, 8.367, 2.657], [9.509, 8.335, 4.055], [7.505, 5.45, 2.639], [10.218, 5.825, 3.756], [2.247, 4.214, 0.684], [4.358, 5.413, 7.49], [0.811, 9.556, 9.861]], "Sn": [[0.185, 9.008, 5.544], [5.92, 6.661, 6.89], [2.76, 2.724, 10.104], [0.307, 4.039, 7.55], [0.267, 7.517, 2.739], [10.186, 0.723, 2.807], [0.215, 4.092, 4.477], [5.808, 5.461, 3.739], [8.387, 9.08, 7.637]], "Zn": [[5.423, 2.865, 1.493], [5.943, 8.318, 9.809], [9.968, 1.844, 9.974], [4.738, 3.49, 7.89], [3.292, 6.953, 8.389], [8.88, 6.413, 5.184], [9.923, 1.369, 6.468], [3.307, 7.805, 4.73], [4.424, 10.612, 0.775], [8.441, 5.974, 9.399], [2.382, 1.633, 5.86], [2.89, 5.269, 2.293], [0.194, 7.263, 8.2], [8.536, 3.924, 1.818], [7.416, 0.853, 1.435], [9.929, 8.756, 0.128], [2.711, 7.863, 0.369], [1.243, 5.348, 10.179], [7.773, 2.167, 4.011]]}}, "run_times": ["r²SCAN response to a field in our DFT code, 4 runs (98 to 102 atoms): 26 to 32 s each on one H100."]}